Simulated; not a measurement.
{"formula": "C7H8OS2", "space_group": "Pca2_1", "property": "orbital make-up of the electronic states", "method": {"name": "r²SCAN+rVV10, with Löwdin's projections of the states", "program": "our DFT code", "known_error": "In our tests on 61 crystals, our DFT code and VASP agreed within 0.05 eV on a centre and 1 point on a share nine times in ten, but another choice of orbitals often changes a share by 10 to 60% of itself, and typically moves a centre by 0.1 eV, or by 0.3 for an early metal's d and 0.7 for a metal's p."}, "notes": ["Our DFT code projects the states on free atoms' orbitals, made orthogonal by Löwdin's method, and our own script averages over energy, so counts and shares are approximate.", "A shell's centre is the mean energy of the middle 80% of its filled states, over all its element's atoms, and its marks are the means around their 10% and 90% points. Its count includes its share of the bonds, so a formally empty shell has one too.", "What a shell has below the lowest energy that is counted, as in the 2s bands of N, O and F, is left out, so its count can be short.", "Energies are from the valence-band top, and states are counted down to −12 eV. A shell may have gaps between its marks, so its centre is a mean and needn't be a level. Weight in a distant band can pull a mark far out, and the centre too.", "The shares of the highest filled and the lowest empty state are means over any states that are degenerate with them. Those within 0.3 eV can differ, since a flatter band nearby can outweigh that state.", "The rest of the states lies in shells that aren't named, such as most elements' outer s, or in no orbital, as between the atoms.", "The remaining notes are on the crystal's structure and ground state.", "In a crystal of molecules, the gap in r²SCAN+rVV10 was typically 35 to 45% narrower than by G₀W₀ in our tests."], "structure": {"cell": {"a": 10.803, "b": 6.407, "c": 10.273}, "sites": [["C", "4a", 0.0429, 0.2182, 0], ["C", "4a", 0.0633, 0.2375, 0.1465], ["C", "4a", 0.1062, 0.3824, 0.9209], ["C", "4a", 0.1864, 0.1426, 0.1839], ["C", "4a", 0.185, 0.363, 0.5264], ["C", "4a", 0.1983, 0.2327, 0.6283], ["C", "4a", 0.224, 0.4454, 0.9367], ["H", "4a", -0.0104, 0.1559, 0.1987], ["H", "4a", 0.0558, 0.7849, 0.4773], ["H", "4a", 0.0516, 0.452, 0.8438], ["H", "4a", 0.0611, 0.4022, 0.1746], ["H", "4a", 0.0902, 0.4097, 0.5062], ["H", "4a", 0.1138, 0.187, 0.6779], ["H", "4a", 0.1953, 0.1276, 0.2898], ["H", "4a", 0.2588, 0.5626, 0.8693], ["O", "4a", 0.0949, 0.7551, 0.2161], ["S", "4a", 0.1012, 0.9568, 0.9513], ["S", "4a", 0.1845, 0.867, 0.1308]], "relaxed_in": "r²SCAN+rVV10", "starting_structure": "a measured one from the Crystallography Open Database"}, "values": {"filled_shells": {"C 2p": {"electrons_per_atom": 2.9, "centre_eV": -4.99, "lower_mark_eV": -9.0, "upper_mark_eV": -1.4}, "H 1s": {"electrons_per_atom": 0.7, "centre_eV": -5.52, "lower_mark_eV": -9.4, "upper_mark_eV": -2.9}, "O 2p": {"electrons_per_atom": 4.8, "centre_eV": -3.4, "lower_mark_eV": -6.5, "upper_mark_eV": -0.8}, "S 3p": {"electrons_per_atom": 3.4, "centre_eV": -3.39, "lower_mark_eV": -7.4, "upper_mark_eV": -0.7}}, "shares_within_0.3_eV_of_the_valence_band_top_percent": {"C 2p": 75, "S 3p": 12, "O 2p": 9, "H 1s": 2, "the rest": 2}, "shares_within_0.3_eV_of_the_conduction_band_bottom_percent": {"C 2p": 74, "S 3p": 12, "O 2p": 2, "H 1s": 2, "the rest": 9}, "shares_of_the_highest_filled_state_percent": {"C 2p": 84, "S 3p": 7, "O 2p": 6, "H 1s": 1, "the rest": 2}, "shares_of_the_lowest_empty_state_percent": {"C 2p": 71, "S 3p": 15, "O 2p": 3, "H 1s": 2, "the rest": 9}}, "ground_state": {"method": "r²SCAN+rVV10", "program": "our DFT code", "energy_above_hull_meV_per_atom": 221, "magnetic_order": "none"}, "notes_on_the_results": {"notes": ["The remaining notes are on the crystal's structure and ground state.", "Its volume ends 6% smaller than in the measured structure from which it began. The calculation leaves out thermal and zero-point expansion."]}, "run_times": {"this_property": ["Our DFT code, r²SCAN+rVV10 single point with density of states (72 atoms, 36 k-points, 270-point k-mesh for the density of states): 2.4 min on 16 vCPUs (AMD EPYC)."]}}